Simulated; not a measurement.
{"formula": "NaTl(SO4)2", "space_group": "C2/m", "property": "band gap", "method": {"name": "HSE06, without phonons or spin–orbit coupling, but for the values that name the coupling", "program": "dft", "known_error": "In our tests on 150 semiconductors to which it gave 1 to 4 eV, HSE06 missed the measured gap by 0.3 eV on average, and was up to about 1 eV too narrow in ionic ones."}, "notes": ["The change that spin–orbit coupling makes to the gap is from HSE06 made self-consistent with it.", "Coordinates of k are in the reciprocal axes of the conventional cell."], "values": {"band_gap_eV": 3.72, "gap_type": "indirect", "valence_top_at": "zone-boundary point k = (1, 0, 0)", "conduction_bottom_at": "Γ", "least_direct_gap_eV": 3.77, "least_direct_gap_at": "zone-boundary point k = (1, 0, 0)", "band_gap_with_spin_orbit_eV": 3.73, "least_direct_gap_with_spin_orbit_eV": 3.78}, "structure": {"cell": {"a": 8.247, "b": 5.374, "c": 7.325, "beta": 89.16}, "sites": [["Na", "2a", 0, 0, 0], ["Tl", "2c", 0, 0, 0.5], ["S", "4i", 0.3601, 0, 0.2688], ["O", "4i", 0.2618, 0, 0.1084], ["O", "4i", 0.2673, 0, 0.4449], ["O", "8j", 0.0323, 0.2741, 0.7312]], "relaxed_in": "r²SCAN", "starting_structure": "a calculated one, made by putting other elements into a structure from the Materials Project or the Crystallography Open Database and relaxing it with the learned potential PET-OMat"}, "ground_state": {"method": "r²SCAN", "program": "dft", "energy_above_hull_meV_per_atom": 0, "band_gap_eV": 2.58, "band_gap_with_spin_orbit_eV": 2.59, "magnetic_order": "none"}, "run_times": {"this_property": ["HSE06 single point with band energies (12 atoms, 64 k-points, bands at 4 k-points): 13 s on 16 vCPUs (AMD EPYC).", "HSE06 single point (12 atoms, 24 k-points): 9 s on 16 vCPUs (Intel Xeon).", "HSE06+SOC single point (12 atoms, 24 k-points): 82 s on 16 vCPUs (Intel Xeon).", "Together these used 28 vCPU-minutes."]}}